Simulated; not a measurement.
{"material": "amorphous SiO₂/largely crystalline HfO₂ with an oxide layer of Ag, at 10.9×10¹⁴ cations/cm²", "family": "thinner and thicker dipole layers between amorphous silica and largely crystalline hafnia", "design": {"dopant": "Ag", "codopant": null, "share": 50, "cations": 12}, "added_cations_1e14_per_cm2": {"Ag": 10.88}, "method": "Learned potentials made this structure. NEP89 quenched the two films, and PET-MAD relaxed them, and then, with every mass set to 25 u, melted the middle of the stack at 5000 K, held it at 3200 K for 4.5 ps, cooled it to 1400 K in 9 ps and then to 100 K, and relaxed it. r²SCAN at 500 eV (PAW, Γ point, dipole correction) then relaxed it for up to 12 steps, towards 0.12 eV/Å. Atoms tagged 0 stayed where the potentials put them, and those tagged 2 moved as one body. The undoped stacks' and crystalline oxides' values were calculated beforehand in the DFT code, with the same PAW files. A threshold shift is the vacuum step of a blank, which is the same stack with a layer of HfO₂, less this stack's. The blank's layer has as many cations as this one. What HSE06 adds to the blank is taken from a blank with eight. No cell was tested for whether bonds still join the silica to the hafnia.", "check_against_measurements": "At this dose the method failed its check. With La, Al and Y, mean shifts from the blank were 0.37 V off, where predicting no shift gives 0.29, though the three came out in the measured order. From the stack with no layer, which wasn't the check's zero, they were 0.20 V off. The measured values were interpolated or scaled from other doses, and the other elements and quantities are unchecked at this one. No measured shift was compared for Ag.", "limits": "There is no silicon channel, gate metal or fixed charge, and the layer was put at the interface by hand. The potentials have no explicit long-range electrostatics. PET-MAD's energies favour large dipoles more than r²SCAN's do, so it probably exaggerates differences between layers. The slab's free faces can set its gap. The melt's height is fixed by an assumed volume for each oxide, which the added thickness mostly repeats.", "note": "This is one small glass. Its step scatters from glass to glass by 0.6 to 1.2 V, depending on the layer, so only the mean of many is a prediction. A state's shares are as the DFT code divides it among the atoms, and another division would give other shares.", "zero_of_the_shifts": "The blank only adds HfO₂ to HfO₂, which should shift nothing, yet its vacuum step lies 0.41 ± 0.05 V from that of the stack with no layer, for an unknown cause. So the zero of these shifts is unsure by about that much, and those from the blank were mostly more negative than the measured ones.", "threshold_shift_of_all_cells_V": {"mean": -1.134, "standard_error": 0.082, "cells": 111, "mean_from_the_stack_with_no_layer": -0.73}, "r2SCAN": {"vacuum_step_hafnia_less_silica_eV": -1.247, "slab_gap_eV": 1.039, "highest_filled_state_shares": {"Si": 0.01, "O": 0.4, "Hf": 0.03, "Ag": 0.56}, "lowest_empty_state_shares": {"Si": 0.02, "O": 0.33, "Hf": 0.02, "Ag": 0.63}, "threshold_shift_V": -0.829, "largest_force_left_eV_per_angstrom": 0.085, "dopants": {"Ag": {"effective_coordination_number": 2.39, "oxygen_bond_angstrom": 2.223, "share_of_its_oxygens_on_Si": 0.57, "share_of_its_oxygens_on_Hf": 0.57}}, "Si_O_Si_bridges": 44, "oxygens_on_one_Si": 8, "O_O_bonds": 0}, "structure_from_the_learned_potentials": {"cell_angstrom": [10.5, 10.5, 29.0], "elements": "Si Si Si O O Si O Si O O O O O Si O Si O Si O O O Si O O Si O O O O O Si Si Si O Si Si O Si O O O O Si O Si O O O O O Si Si O O O Si Si O O O Si O O Si O O O O O O O O Hf O O O Hf O O O O O O O O O O O Hf Hf O O O O Hf O Hf Hf Hf Hf Hf O O O O Hf O Hf O Hf Hf O O O O Hf O O Hf O Hf Hf Hf O O Hf Hf O Hf Hf O O O O Hf O O O O O O O O O O O O Ag Ag Ag O Ag Ag Ag Ag Ag Ag Ag Ag Ag O O", "tags": "100000100111101010100010000011111100110000011010001111111110111101101000122212212212222111111221112121211212122211211122211221112212212111221221111111111111111111", "positions_angstrom": [[2.342, 7.281, 10.665], [4.351, 6.326, 8.636], [2.448, 8.462, 7.787], [2.838, 4.144, 5.947], [7.627, 9.33, 5.089], [5.653, 1.527, 7.537], [5.201, 0.728, 8.819], [7.677, 0.293, 5.784], [6.146, 0.677, 6.217], [10.393, 4.197, 12.334], [8.929, 7.735, 16.426], [3.737, 6.527, 10.145], [3.432, 0.337, 10.674], [7.079, 5.138, 5.89], [9.75, 8.829, 9.6], [1.261, 4.443, 6.197], [1.567, 3.989, 10.333], [0.442, 7.311, 6.138], [5.324, 9.152, 10.373], [1.574, 8.473, 6.404], [0.241, 3.421, 5.396], [9.214, 2.897, 5.712], [8.039, 5.23, 11.84], [8.537, 1.519, 5.053], [8.112, 7.9, 5.72], [5.745, 7.101, 8.478], [7.882, 7.853, 7.34], [10.353, 6.924, 7.589], [9.483, 3.904, 9.878], [9.271, 10.456, 11.739], [9.858, 7.284, 9.109], [9.918, 10.309, 10.256], [7.411, 6.434, 12.782], [0.235, 6.111, 9.837], [7.291, 6.694, 8.33], [4.309, 4.074, 6.626], [7.084, 7.86, 12.008], [9.294, 6.462, 15.419], [3.362, 9.729, 8.135], [4.557, 2.524, 6.938], [8.149, 4.062, 5.328], [8.451, 0.153, 7.202], [8.473, 1.536, 8.07], [0.333, 6.458, 14.959], [4.302, 10.135, 9.522], [7.405, 5.312, 7.481], [1.737, 8.052, 9.274], [3.285, 7.091, 7.702], [7.002, 2.208, 8.14], [9.685, 7.836, 5.285], [6.032, 9.172, 11.897], [9.01, 3.965, 11.465], [8.35, 6.723, 9.51], [2.428, 8.588, 11.624], [8.272, 2.536, 11.829], [8.162, 0.972, 12.38], [2.203, 10.221, 11.54], [9.202, 1.003, 9.418], [2.095, 0.33, 13.02], [4.376, 4.826, 8.06], [1.442, 4.554, 11.874], [6.031, 5.858, 13.41], [2.468, 3.854, 12.888], [0.411, 4.548, 9.337], [0.984, 4.418, 7.817], [0.972, 0.077, 10.523], [4.978, 9.063, 13.081], [9.368, 2.627, 7.31], [6.785, 0.16, 12.062], [7.318, 6.586, 5.155], [1.026, 5.926, 5.559], [5.529, 4.662, 5.7], [1.144, 9.927, 19.746], [3.716, 6.405, 22.124], [6.204, 1.158, 23.884], [3.716, 9.904, 22.126], [6.302, 2.762, 19.808], [6.246, 6.405, 21.927], [0.999, 6.401, 21.948], [5.397, 4.674, 20.159], [6.203, 4.656, 23.881], [3.404, 1.151, 23.944], [2.375, 9.967, 18.088], [8.643, 8.153, 23.947], [0.958, 4.651, 23.904], [6.203, 8.161, 23.877], [8.973, 2.898, 22.132], [2.536, 2.919, 18.159], [6.143, 9.916, 19.833], [3.656, 8.185, 18.192], [5.043, 8.163, 20.292], [10.363, 4.607, 20.19], [7.435, 8.464, 19.316], [6.245, 9.912, 21.923], [2.255, 6.402, 23.527], [8.156, 1.161, 16.78], [1.35, 6.384, 19.816], [9.341, 4.692, 18.319], [10.091, 1.15, 22.427], [9.046, 1.321, 18.523], [7.496, 9.903, 23.512], [2.303, 8.21, 19.895], [1.0, 9.903, 21.946], [5.086, 2.83, 18.273], [3.778, 4.509, 16.381], [2.255, 2.9, 23.527], [8.058, 6.088, 18.962], [10.088, 4.65, 22.43], [10.429, 2.86, 18.121], [7.496, 6.402, 23.514], [2.255, 9.902, 23.528], [8.972, 9.901, 22.13], [10.288, 8.089, 20.263], [9.979, 9.91, 18.38], [6.248, 2.901, 21.924], [1.281, 2.902, 19.818], [2.472, 4.611, 20.037], [7.987, 3.277, 18.863], [7.496, 2.899, 23.513], [3.403, 8.152, 23.943], [4.834, 4.654, 22.408], [3.84, 4.649, 18.357], [6.297, 6.577, 19.762], [1.0, 2.896, 21.945], [3.719, 2.903, 22.128], [9.2, 7.971, 18.495], [3.64, 1.13, 18.265], [2.636, 6.35, 18.22], [4.833, 8.156, 22.406], [4.836, 1.154, 22.407], [3.629, 8.28, 16.258], [0.959, 8.153, 23.904], [8.642, 4.649, 23.945], [0.027, 6.402, 18.245], [10.089, 8.152, 22.429], [5.128, 6.485, 18.211], [10.318, 1.232, 20.268], [2.328, 1.134, 19.95], [0.96, 1.154, 23.904], [8.646, 1.149, 23.946], [7.477, 0.939, 19.703], [8.973, 6.402, 22.135], [3.402, 4.654, 23.942], [4.987, 1.162, 20.267], [4.974, 9.933, 18.237], [8.958, 5.038, 16.246], [1.816, 6.163, 11.771], [8.769, 2.951, 15.295], [1.745, 8.056, 15.35], [4.587, 7.328, 14.566], [3.833, 1.269, 16.181], [2.033, 5.29, 15.532], [6.074, 1.347, 16.233], [1.151, 2.649, 16.22], [8.586, 9.786, 15.495], [3.144, 2.465, 14.446], [5.557, 4.829, 15.326], [4.247, 4.959, 12.805], [4.281, 10.357, 14.614], [0.253, 0.898, 13.808], [8.38, 6.666, 14.073], [8.573, 1.078, 13.969]]}, "structure_after_r2SCAN": {"cell_angstrom": [10.5, 10.5, 29.0], "elements": "Si Si Si O O Si O Si O O O O O Si O Si O Si O O O Si O O Si O O O O O Si Si Si O Si Si O Si O O O O Si O Si O O O O O Si Si O O O Si Si O O O Si O O Si O O O O O O O O Hf O O O Hf O O O O O O O O O O O Hf Hf O O O O Hf O Hf Hf Hf Hf Hf O O O O Hf O Hf O Hf Hf O O O O Hf O O Hf O Hf Hf Hf O O Hf Hf O Hf Hf O O O O Hf O O O O O O O O O O O O Ag Ag Ag O Ag Ag Ag Ag Ag Ag Ag Ag Ag O O", "tags": "100000100111101010100010000011111100110000011010001111111110111101101000122212212212222111111221112121211212122211211122211221112212212111221221111111111111111111", "positions_angstrom": [[2.316, 7.262, 10.639], [4.351, 6.326, 8.636], [2.448, 8.462, 7.787], [2.838, 4.144, 5.947], [7.627, 9.33, 5.089], [5.653, 1.527, 7.537], [5.16, 0.786, 8.834], [7.677, 0.293, 5.784], [6.146, 0.677, 6.217], [10.249, 4.226, 12.237], [8.758, 7.952, 16.014], [3.705, 6.499, 10.136], [3.399, 0.36, 10.674], [7.079, 5.138, 5.89], [9.729, 8.824, 9.562], [1.261, 4.443, 6.197], [1.496, 3.971, 10.324], [0.442, 7.311, 6.138], [5.219, 9.109, 10.252], [1.574, 8.473, 6.404], [0.241, 3.421, 5.396], [9.214, 2.897, 5.712], [7.848, 5.153, 11.662], [8.537, 1.519, 5.053], [8.112, 7.9, 5.72], [5.745, 7.101, 8.478], [7.882, 7.853, 7.34], [10.353, 6.924, 7.589], [9.425, 3.928, 9.753], [9.239, 10.442, 11.686], [9.851, 7.28, 9.097], [9.9, 10.295, 10.218], [7.308, 6.414, 12.588], [0.235, 6.112, 9.819], [7.291, 6.694, 8.33], [4.309, 4.074, 6.626], [6.948, 7.785, 11.754], [9.316, 6.723, 15.037], [3.362, 9.729, 8.135], [4.557, 2.524, 6.938], [8.149, 4.062, 5.328], [8.451, 0.153, 7.202], [8.473, 1.536, 8.07], [0.362, 6.93, 14.7], [4.253, 10.173, 9.495], [7.405, 5.312, 7.481], [1.722, 8.051, 9.255], [3.285, 7.091, 7.702], [7.002, 2.208, 8.14], [9.685, 7.836, 5.285], [5.963, 9.125, 11.744], [8.893, 3.957, 11.315], [8.355, 6.713, 9.499], [2.402, 8.58, 11.587], [8.172, 2.506, 11.573], [8.063, 0.972, 12.181], [2.156, 10.204, 11.482], [9.211, 1.007, 9.398], [1.95, 0.256, 12.977], [4.376, 4.826, 8.06], [1.326, 4.575, 11.84], [6.022, 5.854, 13.4], [2.343, 3.883, 12.848], [0.379, 4.552, 9.306], [0.984, 4.418, 7.817], [0.955, 0.066, 10.448], [4.966, 9.012, 12.966], [9.368, 2.627, 7.31], [6.731, 0.114, 11.819], [7.318, 6.586, 5.155], [1.026, 5.926, 5.559], [5.529, 4.662, 5.7], [0.97, 10.2, 19.27], [3.539, 6.684, 21.647], [6.026, 1.438, 23.406], [3.539, 10.183, 21.649], [6.154, 3.034, 19.33], [6.069, 6.684, 21.45], [0.822, 6.68, 21.471], [5.226, 4.954, 19.658], [6.025, 4.935, 23.404], [3.227, 1.43, 23.467], [2.211, 10.276, 17.626], [8.466, 8.432, 23.47], [0.781, 4.93, 23.427], [6.026, 8.44, 23.4], [8.796, 3.177, 21.655], [2.429, 3.192, 17.705], [5.965, 10.171, 19.353], [3.441, 8.455, 17.658], [4.877, 8.443, 19.843], [10.207, 4.886, 19.741], [7.254, 8.734, 18.836], [6.068, 10.191, 21.446], [2.078, 6.681, 23.05], [8.049, 1.455, 16.355], [1.202, 6.65, 19.361], [9.2, 4.966, 17.906], [9.913, 1.429, 21.95], [8.909, 1.606, 18.096], [7.319, 10.182, 23.034], [2.121, 8.489, 19.39], [0.823, 10.182, 21.469], [4.993, 3.1, 17.773], [3.781, 4.866, 15.919], [2.078, 3.179, 23.05], [7.898, 6.363, 18.502], [9.91, 4.928, 21.952], [10.299, 3.142, 17.676], [7.319, 6.682, 23.037], [2.078, 10.181, 23.051], [8.795, 10.18, 21.653], [10.116, 8.377, 19.809], [9.814, 10.181, 17.923], [6.07, 3.18, 21.447], [1.146, 3.184, 19.352], [2.315, 4.874, 19.599], [7.851, 3.551, 18.437], [7.318, 3.178, 23.036], [3.226, 8.431, 23.466], [4.657, 4.933, 21.931], [3.719, 4.922, 17.891], [6.124, 6.872, 19.275], [0.823, 3.175, 21.468], [3.541, 3.182, 21.651], [9.032, 8.238, 18.057], [3.5, 1.392, 17.875], [2.492, 6.582, 17.79], [4.656, 8.435, 21.928], [4.658, 1.433, 21.93], [3.224, 8.396, 15.76], [0.782, 8.432, 23.427], [8.465, 4.928, 23.468], [-0.124, 6.682, 17.814], [9.912, 8.431, 21.952], [4.98, 6.811, 17.724], [10.149, 1.507, 19.812], [2.153, 1.411, 19.517], [0.782, 1.433, 23.427], [8.468, 1.428, 23.469], [7.292, 1.205, 19.211], [8.796, 6.681, 21.658], [3.225, 4.933, 23.465], [4.799, 1.433, 19.766], [4.815, 10.159, 17.75], [9.006, 5.272, 15.824], [1.746, 6.173, 11.749], [8.546, 3.229, 14.915], [1.467, 8.864, 14.3], [4.625, 7.236, 14.574], [3.837, 1.425, 15.823], [2.086, 5.87, 15.191], [6.022, 1.522, 15.81], [0.984, 3.335, 15.708], [8.462, 9.943, 15.131], [3.108, 2.563, 14.264], [5.78, 4.251, 15.132], [4.187, 4.978, 12.809], [4.268, 10.359, 14.402], [0.129, 1.05, 13.785], [8.456, 6.779, 13.662], [8.388, 1.209, 13.754]]}, "run_times": ["melt and quench of 2 cells with the learned potential PET-MAD, 64 runs (162 atoms): 2,714 to 6,648 s each on 4 vCPUs (AMD EPYC, Intel Xeon).", "r²SCAN relaxation, 126 runs (162 atoms): 126 to 1,139 s each on 16 vCPUs (AMD EPYC, Intel Xeon).", "HSE06 single point, 3 runs (162 atoms): 479 to 527 s each on 16 vCPUs (AMD EPYC)."]}